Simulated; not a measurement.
{"formula": "NaCa3Sb2H", "space_group": "Immm", "property": "orbital make-up of the electronic states", "method": {"name": "r²SCAN+rVV10, with Löwdin's projections of the states", "program": "our DFT code", "known_error": "In our tests on 61 crystals, our DFT code and VASP agreed within 0.05 eV on a centre and 1 point on a share nine times in ten, but another choice of orbitals often changes a share by 10 to 60% of itself, and typically moves a centre by 0.1 eV, or by 0.3 for an early metal's d and 0.7 for a metal's p."}, "notes": ["Our DFT code projects the states on free atoms' orbitals, made orthogonal by Löwdin's method, and our own script averages over energy, so counts and shares are approximate.", "A shell's centre is the mean energy of the middle 80% of its filled states, over all its element's atoms, and its marks are the means around their 10% and 90% points. Its count includes its share of the bonds, so a formally empty shell has one too.", "Energies are from the valence-band top, and states are counted down to −12 eV, or −17 for Sb 5s and Sb 5p. A shell may have gaps between its marks, so its centre is a mean and needn't be a level. Weight in a distant band can pull a mark far out, and the centre too.", "The shares of the highest filled and the lowest empty state are means over any states that are degenerate with them. Those within 0.3 eV can differ, since a flatter band nearby can outweigh that state.", "The rest of the states lies in shells that aren't named, such as most elements' outer s, or in no orbital, as between the atoms. Most metals' empty p shells aren't projected on, so their neighbours' counts and shares take in part of that weight.", "The empty d shell of Ca is projected on for the shares, and not for the counts.", "The d shell of Ca is wide enough to take in part of the neighbours' states, so its weight in the filled states can be too high.", "These states are calculated without spin–orbit coupling, which would split Sb 5p.", "The remaining notes are on the crystal's structure and ground state.", "The gap in r²SCAN+rVV10 is typically 20 to 30% too narrow, by our tests."], "structure": {"cell": {"a": 4.527, "b": 4.672, "c": 16.687}, "sites": [["Na", "2a", 0, 0, 0], ["Ca", "2c", 0.5, 0.5, 0], ["Ca", "4j", 0.5, 0, 0.174], ["Sb", "4j", 0.5, 0, 0.3636], ["H", "2b", 0, 0.5, 0.5]], "relaxed_in": "r²SCAN+rVV10", "starting_structure": "a calculated one from the Alexandria database"}, "values": {"filled_shells": {"Sb 5s": {"electrons_per_atom": 1.8, "centre_eV": -8.24, "lower_mark_eV": -8.6, "upper_mark_eV": -7.4}, "Sb 5p": {"electrons_per_atom": 5.0, "centre_eV": -1.32, "lower_mark_eV": -2.4, "upper_mark_eV": -0.5}, "H 1s": {"electrons_per_atom": 1.6, "centre_eV": -3.96, "lower_mark_eV": -4.5, "upper_mark_eV": -1.9}}, "shares_within_0.3_eV_of_the_valence_band_top_percent": {"Sb 5p": 80, "Ca 3d": 16, "the rest": 3}, "shares_within_0.3_eV_of_the_conduction_band_bottom_percent": {"Ca 3d": 74, "Sb 5p": 5, "the rest": 20}, "shares_of_the_highest_filled_state_percent": {"Sb 5p": 85, "Ca 3d": 12, "the rest": 4}, "shares_of_the_lowest_empty_state_percent": {"Ca 3d": 76, "Sb 5p": 6, "the rest": 18}}, "ground_state": {"method": "r²SCAN+rVV10", "program": "our DFT code", "energy_above_hull_meV_per_atom": 3, "magnetic_order": "none"}, "run_times": {"this_property": ["Our DFT code, r²SCAN+rVV10 single point with density of states, 2 runs (7 atoms, 6×6×6 k-mesh, 13×13×13 k-mesh for the density of states): 24 s each on 16 vCPUs (Intel Xeon).", "Of these, the runs added for the analysis of the shells (methods run: r²SCAN+rVV10) used 6.4 vCPU-minutes.", "Of these, the runs added for the analysis of the band edges (methods run: r²SCAN+rVV10) used 6.4 vCPU-minutes.", "A calculation may also rest on runs that weren't added for it."]}}